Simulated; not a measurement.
{"formula": "C4H8ErNO8", "space_group": "P2_1", "property": "electric field gradients and quadrupole couplings", "method": {"name": "r²SCAN+rVV10", "program": "our DFT code", "known_error": "In our tests on 74 crystals, 83 quadrupole couplings of various elements lay typically 10% from the measured ones, and within 25% four times in five, though small ones can be far off."}, "notes": ["The gradients are for atoms at rest. Vzz is the tensor's principal value of largest size. A coupling is the size of eQVzz/h, for the isotope's tabulated quadrupole moment Q (Stone, IAEA, INDC(NDS)-0833, 2021). A site's number counts its element's sites in the structure's order.", "Our tests had no ²H, and no ¹⁴N in a molecule. Where water or a CH₃, NH₃ or NH₄ group turns, a measured coupling is an average, and can be far smaller.", "Any hyperfine field from the 4f moments of Er is left out.", "The remaining notes are on the crystal's structure and ground state.", "Er is calculated as trivalent, with its 4f electrons held in the core, so their moment and levels are left out. Its PAW file is pslibrary's, regenerated with an added f projector that was set by agreement with VASP.", "The gap in r²SCAN+rVV10 is usually too narrow, but the 4f levels that are left out, above all Pr's and Tb's, can really lie inside a wide gap, and make the real one narrower still."], "structure": {"cell": {"a": 6.482, "b": 7.34, "c": 8.619, "beta": 92.83}, "sites": [["N", "2a", 0.0646, -0.0026, 0.1662], ["H", "2a", 0.0535, 0.8571, 0.1561], ["H", "2a", 0.078, 0.5541, 0.8524], ["H", "2a", 0.1051, 0.7851, 0.4298], ["H", "2a", 0.1085, 0.031, 0.2802], ["H", "2a", 0.1679, 0.0534, 0.0915], ["H", "2a", 0.2039, 0.3993, 0.2523], ["H", "2a", 0.4437, 0.6056, 0.6317], ["H", "2a", 0.515, 0.9106, 0.0761], ["Er", "2a", 0.3057, 0.0514, 0.7125], ["C", "2a", 0.0377, 0.7331, 0.5352], ["C", "2a", 0.1918, 0.5458, 0.2269], ["C", "2a", 0.4275, 0.4624, 0.5952], ["C", "2a", 0.463, 0.3017, 0.0091], ["O", "2a", 0.0145, 0.6088, 0.188], ["O", "2a", 0.1036, 0.115, 0.4797], ["O", "2a", 0.1081, 0.7926, 0.6632], ["O", "2a", 0.3162, 0.3617, 0.6748], ["O", "2a", 0.3504, 0.6419, 0.2379], ["O", "2a", 0.341, 0.1742, 0.9682], ["O", "2a", 0.4427, 0.8129, 0.8608], ["O", "2a", 0.4799, 0.911, 0.5219]], "relaxed_in": "r²SCAN+rVV10", "starting_structure": "a measured one from the Crystallography Open Database"}, "values": {"sites": {"N": {"Vzz_1e21_V_per_m2": 1.07, "asymmetry": 0.23, "Vzz_axis": "towards a neighbouring H", "isotope": "14N", "quadrupole_coupling_size_MHz": 0.53, "highest_NQR_line_MHz": 0.428}, "H1": {"Vzz_1e21_V_per_m2": 2.63, "asymmetry": 0.01, "isotope": "2H", "quadrupole_coupling_size_MHz": 0.182, "highest_NQR_line_MHz": 0.137}, "H2": {"Vzz_1e21_V_per_m2": 3.37, "asymmetry": 0.0, "isotope": "2H", "quadrupole_coupling_size_MHz": 0.233, "highest_NQR_line_MHz": 0.175}, "H3": {"Vzz_1e21_V_per_m2": 2.63, "asymmetry": 0.05, "isotope": "2H", "quadrupole_coupling_size_MHz": 0.182, "highest_NQR_line_MHz": 0.138}, "H4": {"Vzz_1e21_V_per_m2": 2.54, "asymmetry": 0.01, "isotope": "2H", "quadrupole_coupling_size_MHz": 0.175, "highest_NQR_line_MHz": 0.132}, "H5": {"Vzz_1e21_V_per_m2": 2.58, "asymmetry": 0.02, "isotope": "2H", "quadrupole_coupling_size_MHz": 0.178, "highest_NQR_line_MHz": 0.135}, "H6": {"Vzz_1e21_V_per_m2": 2.54, "asymmetry": 0.02, "isotope": "2H", "quadrupole_coupling_size_MHz": 0.176, "highest_NQR_line_MHz": 0.132}, "H7": {"Vzz_1e21_V_per_m2": 2.45, "asymmetry": 0.03, "isotope": "2H", "quadrupole_coupling_size_MHz": 0.169, "highest_NQR_line_MHz": 0.128}, "H8": {"Vzz_1e21_V_per_m2": 2.52, "asymmetry": 0.02, "isotope": "2H", "quadrupole_coupling_size_MHz": 0.174, "highest_NQR_line_MHz": 0.131}, "Er": {"Vzz_1e21_V_per_m2": null}, "C1": {"Vzz_1e21_V_per_m2": 4.29, "asymmetry": 0.49}, "C2": {"Vzz_1e21_V_per_m2": 4.43, "asymmetry": 0.51}, "C3": {"Vzz_1e21_V_per_m2": 4.37, "asymmetry": 0.59}, "C4": {"Vzz_1e21_V_per_m2": 4.51, "asymmetry": 0.52}, "O1": {"Vzz_1e21_V_per_m2": -11.6, "asymmetry": 0.66, "isotope": "17O", "quadrupole_coupling_size_MHz": 7.19, "highest_NQR_line_MHz": 2.01}, "O2": {"Vzz_1e21_V_per_m2": -11.0, "asymmetry": 0.71, "isotope": "17O", "quadrupole_coupling_size_MHz": 6.81, "highest_NQR_line_MHz": 1.89}, "O3": {"Vzz_1e21_V_per_m2": -12.2, "asymmetry": 0.55, "isotope": "17O", "quadrupole_coupling_size_MHz": 7.57, "highest_NQR_line_MHz": 2.16}, "O4": {"Vzz_1e21_V_per_m2": -12.4, "asymmetry": 0.58, "isotope": "17O", "quadrupole_coupling_size_MHz": 7.67, "highest_NQR_line_MHz": 2.18}, "O5": {"Vzz_1e21_V_per_m2": -12.6, "asymmetry": 0.4, "isotope": "17O", "quadrupole_coupling_size_MHz": 7.79, "highest_NQR_line_MHz": 2.27}, "O6": {"Vzz_1e21_V_per_m2": -12.2, "asymmetry": 0.62, "isotope": "17O", "quadrupole_coupling_size_MHz": 7.53, "highest_NQR_line_MHz": 2.12}, "O7": {"Vzz_1e21_V_per_m2": -12.9, "asymmetry": 0.44, "isotope": "17O", "quadrupole_coupling_size_MHz": 7.98, "highest_NQR_line_MHz": 2.31}, "O8": {"Vzz_1e21_V_per_m2": -12.4, "asymmetry": 0.54, "isotope": "17O", "quadrupole_coupling_size_MHz": 7.7, "highest_NQR_line_MHz": 2.2}}}, "ground_state": {"method": "r²SCAN+rVV10", "program": "our DFT code", "energy_above_hull_meV_per_atom": 111, "magnetic_order_without_4f_moments": "none"}, "notes_on_the_results": {"notes": ["In 10²¹ V/m², Vzz comes out as +7.19 (asymmetry 0.77) at Er. That isn't given as a value, since the 4f electrons are frozen as a round shell, which leaves out their own gradient.", "By Löwdin's projections, N's p orbital along the axis of Vzz holds 1.39 electrons, and the two across it 1.42 each on average. These counts move charge from anions to cations, so they compare only between sites with like neighbours, and to about 0.03 electron. In our tests an imbalance of under 0.2 electron followed the gradient poorly."]}, "run_times": {"this_property": ["Our DFT code, r²SCAN+rVV10 single point with electric field gradients (44 atoms, 96 k-points): 30 s on 16 vCPUs (AMD EPYC).", "Our DFT code, r²SCAN+rVV10 single point (44 atoms, 96 k-points): 32 s on 16 vCPUs (AMD EPYC).", "Together these used 17 vCPU-minutes."]}}